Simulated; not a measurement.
{"material": "amorphous SiO₂/largely crystalline HfO₂ with an oxide layer of 75% Na and 25% In", "family": "dipole layers between amorphous silica and largely crystalline hafnia", "design": {"dopant": "In", "codopant": "Na", "share": 75}, "added_cations_1e14_per_cm2": {"In": 1.81, "Na": 5.44}, "method": "Learned potentials made this structure. NEP89 quenched the two films, and PET-MAD relaxed them, and then, with every mass set to 25 u, melted the middle of the stack at 5000 K, held it at 3200 K for 4.5 ps, cooled it to 1400 K in 9 ps and then to 100 K, and relaxed it. r²SCAN at 500 eV (PAW, Γ point, dipole correction) then relaxed it for up to 12 steps, towards 0.12 eV/Å. Atoms tagged 0 stayed where the potentials put them, and those tagged 2 moved as one body. The undoped stacks' and crystalline oxides' values were calculated beforehand in the DFT code, with the same PAW files. A threshold shift is the vacuum step of a blank, which is the same stack with a layer of HfO₂, less this stack's.", "check_against_measurements": "This method missed its check: for six elements, differences between mean shifts were 0.32 V off, where 0.25 was allowed and predicting no change gives 0.44. That supports a large change's direction, and not its size. The other quantities are unchecked. No measured shift was compared for In. No measured shift was compared for Na.", "limits": "There is no silicon channel, gate metal or fixed charge, and the layer was put at the interface by hand. The potentials have no explicit long-range electrostatics. PET-MAD's energies favour large dipoles more than r²SCAN's do, so it probably exaggerates differences between layers. The slab's free faces can set its gap. The melt's height is fixed by an assumed volume for each oxide, which the added thickness mostly repeats.", "note": "This is one small glass. Its step scatters from glass to glass by 0.6 to 1.2 V, depending on the layer, so only the mean of many is a prediction. A state's shares are as the DFT code divides it among the atoms, and another division would give other shares.", "zero_of_the_shifts": "The blank only adds HfO₂ to HfO₂, which should shift nothing, yet its vacuum step lies 0.26 ± 0.05 V from that of the stack with no layer, for an unknown cause. So the zero of these shifts is unsure by about that much, and those from the blank were mostly more negative than the measured ones.", "threshold_shift_of_all_cells_V": {"mean": -1.382, "standard_error": 0.087, "cells": 126, "mean_from_the_stack_with_no_layer": -1.115}, "r2SCAN": {"vacuum_step_hafnia_less_silica_eV": -0.595, "slab_gap_eV": 3.778, "highest_filled_state_shares": {"Si": 0.0, "O": 0.94, "Hf": 0.05, "Na": 0.0, "In": 0.0}, "lowest_empty_state_shares": {"Si": 0.0, "O": 0.51, "Hf": 0.21, "Na": 0.01, "In": 0.27}, "threshold_shift_V": -1.2, "largest_force_left_eV_per_angstrom": 0.108, "dopants": {"In": {"effective_coordination_number": 4.85, "oxygen_bond_angstrom": 2.145, "share_of_its_oxygens_on_Si": 0.45, "share_of_its_oxygens_on_Hf": 0.55}, "Na": {"effective_coordination_number": 3.78, "oxygen_bond_angstrom": 2.389, "share_of_its_oxygens_on_Si": 0.65, "share_of_its_oxygens_on_Hf": 0.5}}, "Si_O_Si_bridges": 41, "oxygens_on_one_Si": 14, "O_O_bonds": 0}, "structure_from_the_learned_potentials": {"cell_angstrom": [10.5, 10.5, 28.0], "elements": "Si O O Si O O Si O O O O O O O O O O O Si Si O Si O O O O Si Si O O Si O O Si Si O Si O Si Si O O O O Si Si O O O O O O O Si Si O O O Si Si Si O O Si O O O Si O O O Si O O O O Hf O O O O Hf O O O O Hf O O O O O O Hf O Hf O O Hf O O O O Hf Hf Hf Hf Hf O Hf Hf Hf Hf O Hf Hf Hf O Hf O O O O Hf O Hf O O O O O O O O O O Hf O O Hf O Hf O O O O O Na Na In Na Na O O O Na In Na", "tags": "00100110100011011001000010011011101100100111100001101101110010010111010111121121111211222212122221221222112121112122112211122111221212221122211211111111111111", "positions_angstrom": [[9.808, 4.388, 5.869], [6.827, 3.411, 7.663], [0.482, 6.849, 14.45], [0.954, 9.727, 6.316], [6.502, 7.398, 5.32], [4.836, 6.684, 9.826], [2.958, 4.478, 9.016], [2.878, 5.903, 8.225], [8.551, 7.429, 9.709], [0.759, 0.532, 5.331], [5.803, 4.938, 5.872], [9.678, 7.114, 7.324], [5.277, 5.462, 12.334], [3.098, 1.082, 14.126], [9.866, 4.404, 7.484], [3.375, 8.552, 8.951], [5.071, 10.057, 10.432], [4.779, 7.23, 7.157], [6.358, 0.833, 6.304], [5.758, 0.978, 10.991], [8.28, 4.0, 5.475], [10.03, 7.358, 5.761], [0.396, 3.266, 5.376], [7.738, 0.859, 7.203], [6.098, 4.453, 10.108], [0.888, 8.255, 5.635], [6.811, 3.658, 6.066], [9.961, 6.995, 10.582], [2.576, 9.652, 11.194], [4.859, 0.7, 7.02], [10.425, 4.282, 9.004], [0.514, 0.618, 10.92], [5.557, 0.902, 14.313], [3.263, 0.778, 7.455], [5.816, 3.34, 8.929], [3.408, 4.676, 10.592], [3.914, 7.117, 8.5], [10.159, 9.804, 7.338], [4.463, 1.836, 13.598], [6.037, 6.415, 6.516], [4.265, 3.652, 8.482], [10.482, 4.339, 13.577], [5.947, 1.912, 9.653], [1.524, 3.745, 8.997], [4.893, 5.363, 10.791], [0.844, 1.93, 6.181], [7.196, 6.24, 7.674], [6.655, 10.052, 5.323], [10.175, 5.834, 5.194], [8.862, 2.7, 12.396], [0.068, 5.783, 9.701], [2.39, 1.992, 6.744], [0.33, 8.338, 10.693], [3.535, 9.824, 9.934], [7.415, 8.677, 5.718], [0.627, 9.557, 13.031], [9.477, 3.365, 9.869], [3.175, 0.706, 9.087], [9.21, 0.554, 7.85], [8.287, 7.394, 8.092], [9.719, 2.847, 13.734], [6.299, 2.237, 5.46], [8.869, 8.301, 5.073], [0.944, 9.678, 11.494], [10.222, 1.77, 7.381], [9.576, 6.389, 12.06], [3.327, 5.896, 14.073], [4.688, 5.082, 13.869], [7.6, 8.695, 7.36], [8.821, 0.208, 9.34], [2.43, 9.941, 6.984], [9.964, 5.885, 13.634], [6.011, 7.561, 18.407], [8.079, 3.06, 17.694], [5.235, 2.69, 18.244], [6.216, 9.141, 22.916], [9.467, 7.478, 16.105], [0.93, 7.248, 17.203], [2.718, 9.144, 22.918], [7.394, 5.914, 16.974], [9.631, 5.475, 19.3], [0.949, 10.394, 14.863], [5.809, 5.481, 14.952], [4.463, 6.738, 20.913], [1.368, 0.842, 16.656], [2.084, 5.002, 16.436], [4.461, 2.74, 22.489], [9.714, 6.702, 22.874], [0.965, 9.463, 21.104], [2.715, 3.889, 22.927], [8.632, 6.005, 14.551], [6.212, 1.448, 22.86], [0.799, 3.152, 18.32], [2.715, 0.078, 21.384], [0.957, 1.492, 20.904], [6.217, 0.079, 21.387], [4.461, 1.488, 20.904], [2.693, 0.616, 19.265], [9.716, 0.082, 21.39], [9.716, 9.146, 22.922], [8.584, 2.898, 14.872], [4.466, 9.461, 21.098], [7.965, 1.492, 20.908], [4.466, 7.994, 22.494], [0.965, 1.244, 18.531], [7.814, 6.524, 18.835], [0.962, 2.74, 22.494], [2.295, 6.773, 15.577], [6.21, 3.889, 22.917], [0.933, 5.077, 18.083], [5.975, 7.208, 16.115], [8.307, 4.344, 16.142], [7.968, 7.995, 22.495], [9.139, 7.905, 18.197], [6.213, 5.329, 21.393], [2.714, 5.33, 21.4], [3.96, 7.126, 18.818], [10.088, 10.38, 19.146], [0.966, 7.996, 22.499], [9.713, 1.45, 22.865], [0.322, 1.744, 14.095], [7.634, 8.338, 15.996], [4.634, 1.714, 11.937], [9.715, 5.332, 21.401], [7.968, 6.74, 20.912], [4.207, 9.984, 15.165], [2.45, 8.978, 15.167], [6.475, 4.928, 19.352], [7.966, 4.214, 21.107], [7.969, 9.463, 21.102], [2.686, 5.581, 19.214], [2.715, 6.701, 22.87], [4.654, 10.332, 17.002], [2.711, 1.447, 22.855], [0.964, 4.216, 21.112], [6.218, 6.699, 22.865], [6.936, 2.923, 19.178], [9.937, 5.189, 16.638], [4.46, 4.212, 21.102], [7.963, 2.743, 22.494], [9.712, 3.891, 22.926], [4.578, 0.914, 18.618], [2.685, 8.491, 19.145], [0.961, 6.743, 20.916], [5.344, 8.497, 14.685], [7.171, 0.572, 11.583], [6.366, 0.499, 19.312], [1.946, 2.97, 15.449], [2.233, 2.093, 10.991], [9.126, 1.484, 10.86], [7.268, 9.288, 10.147], [7.924, 9.83, 18.031], [10.022, 9.318, 15.619], [3.984, 7.09, 16.776], [4.408, 3.442, 13.887], [8.027, 4.522, 11.445], [0.618, 8.404, 18.968], [7.382, 9.976, 14.299]]}, "structure_after_r2SCAN": {"cell_angstrom": [10.5, 10.5, 28.0], "elements": "Si O O Si O O Si O O O O O O O O O O O Si Si O Si O O O O Si Si O O Si O O Si Si O Si O Si Si O O O O Si Si O O O O O O O Si Si O O O Si Si Si O O Si O O O Si O O O Si O O O O Hf O O O O Hf O O O O Hf O O O O O O Hf O Hf O O Hf O O O O Hf Hf Hf Hf Hf O Hf Hf Hf Hf O Hf Hf Hf O Hf O O O O Hf O Hf O O O O O O O O O O Hf O O Hf O Hf O O O O O Na Na In Na Na O O O Na In Na", "tags": "00100110100011011001000010011011101100100111100001101101110010010111010111121121111211222212122221221222112121112122112211122111221212221122211211111111111111", "positions_angstrom": [[9.808, 4.388, 5.869], [6.827, 3.411, 7.663], [0.368, 7.108, 14.337], [0.954, 9.727, 6.316], [6.502, 7.398, 5.32], [4.89, 6.696, 9.78], [2.964, 4.48, 9.04], [2.878, 5.903, 8.225], [8.551, 7.478, 9.688], [0.759, 0.532, 5.331], [5.803, 4.938, 5.872], [9.678, 7.114, 7.324], [5.325, 5.652, 12.303], [3.113, 1.387, 13.935], [9.866, 4.404, 7.484], [3.412, 8.563, 8.995], [5.052, 10.132, 10.513], [4.779, 7.23, 7.157], [6.358, 0.833, 6.304], [5.785, 1.054, 10.993], [8.28, 4.0, 5.475], [10.03, 7.358, 5.761], [0.396, 3.266, 5.376], [7.738, 0.859, 7.203], [6.098, 4.446, 10.125], [0.888, 8.255, 5.635], [6.811, 3.658, 6.066], [10.002, 7.111, 10.483], [2.547, 9.729, 11.199], [4.859, 0.7, 7.02], [10.45, 4.347, 8.998], [0.509, 0.756, 10.847], [5.57, 1.218, 14.359], [3.263, 0.778, 7.455], [5.815, 3.346, 8.929], [3.429, 4.735, 10.604], [3.914, 7.117, 8.5], [10.159, 9.804, 7.338], [4.532, 2.118, 13.543], [6.037, 6.415, 6.516], [4.265, 3.652, 8.482], [10.468, 4.566, 13.419], [6.005, 1.907, 9.613], [1.519, 3.789, 8.985], [4.918, 5.41, 10.776], [0.844, 1.93, 6.181], [7.196, 6.24, 7.674], [6.655, 10.052, 5.323], [10.175, 5.834, 5.194], [8.734, 2.83, 12.413], [0.111, 5.879, 9.633], [2.39, 1.992, 6.744], [0.341, 8.471, 10.576], [3.537, 9.872, 9.953], [7.415, 8.677, 5.718], [0.522, 9.732, 12.946], [9.476, 3.49, 9.904], [3.199, 0.715, 9.071], [9.21, 0.554, 7.85], [8.287, 7.394, 8.092], [9.717, 3.084, 13.65], [6.299, 2.237, 5.46], [8.869, 8.301, 5.073], [0.907, 9.803, 11.414], [10.222, 1.77, 7.381], [9.588, 6.562, 11.947], [3.368, 6.179, 14.028], [4.716, 5.34, 13.839], [7.6, 8.695, 7.36], [8.817, 0.266, 9.354], [2.43, 9.941, 6.984], [9.912, 6.101, 13.514], [5.871, 8.018, 18.168], [7.732, 3.56, 17.506], [4.938, 3.175, 18.056], [6.013, 9.702, 22.761], [9.283, 7.772, 15.99], [0.751, 7.605, 17.056], [2.515, 9.704, 22.763], [7.467, 6.463, 16.796], [9.449, 5.979, 19.14], [0.813, 10.637, 14.775], [5.842, 5.693, 14.959], [4.259, 7.299, 20.758], [1.204, 1.231, 16.498], [1.919, 5.355, 16.301], [4.258, 3.301, 22.335], [9.511, 7.263, 22.72], [0.761, 10.024, 20.95], [2.511, 4.45, 22.772], [8.498, 6.19, 14.289], [6.009, 2.008, 22.706], [0.57, 3.584, 18.159], [2.512, 0.639, 21.229], [0.754, 2.053, 20.75], [6.013, 0.639, 21.233], [4.257, 2.048, 20.749], [2.483, 1.103, 19.119], [9.513, 0.643, 21.236], [9.513, 9.706, 22.767], [8.772, 3.156, 14.941], [4.262, 10.022, 20.944], [7.762, 2.052, 20.753], [4.263, 8.555, 22.339], [0.754, 1.688, 18.364], [7.666, 7.0, 18.706], [0.759, 3.301, 22.34], [2.196, 7.084, 15.437], [6.006, 4.45, 22.762], [0.721, 5.509, 17.921], [5.876, 7.58, 16.016], [8.065, 4.731, 15.886], [7.764, 8.555, 22.34], [8.972, 8.397, 18.031], [6.01, 5.89, 21.238], [2.51, 5.89, 21.245], [3.782, 7.582, 18.657], [9.871, 10.87, 18.99], [0.762, 8.557, 22.344], [9.509, 2.011, 22.71], [0.394, 2.001, 13.815], [7.497, 8.717, 15.713], [4.76, 1.937, 11.911], [9.511, 5.893, 21.246], [7.765, 7.301, 20.757], [4.112, 10.304, 15.068], [2.334, 9.321, 15.079], [6.254, 5.461, 19.178], [7.762, 4.775, 20.952], [7.766, 10.024, 20.947], [2.48, 6.08, 19.061], [2.512, 7.262, 22.716], [4.481, 10.703, 16.91], [2.507, 2.008, 22.7], [0.761, 4.777, 20.958], [6.015, 7.26, 22.71], [6.638, 3.42, 19.009], [9.735, 5.534, 16.46], [4.257, 4.772, 20.947], [7.76, 3.304, 22.339], [9.509, 4.452, 22.772], [4.357, 1.383, 18.461], [2.509, 8.96, 18.91], [0.757, 7.304, 20.762], [5.162, 8.786, 14.561], [7.188, 0.622, 11.609], [6.162, 1.07, 19.152], [1.82, 3.293, 15.413], [1.948, 2.143, 11.936], [9.11, 1.605, 10.854], [7.27, 9.319, 10.203], [7.746, 10.336, 17.823], [9.875, 9.638, 15.515], [3.844, 7.42, 16.636], [4.433, 3.712, 13.843], [8.057, 4.688, 11.375], [0.444, 8.852, 18.807], [7.353, 10.322, 14.058]]}, "run_times": ["melt and quench of 2 cells with the learned potential PET-MAD, 64 runs (158 atoms): 2,750 to 7,012 s each on 4 vCPUs (AMD EPYC, Intel Xeon).", "r²SCAN relaxation, 126 runs (158 atoms): 117 to 786 s each on 16 vCPUs (AMD EPYC, Intel Xeon).", "HSE06 single point, 4 runs (158 atoms): 365 to 646 s each on 16 vCPUs (AMD EPYC)."]}